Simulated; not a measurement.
{"material": "amorphous Be₀.₉Ti₀.₁O₁.₁ on Si", "family": "amorphous insulators on silicon, germanium and other cubic channels", "design": {"channel": "Si", "host": "Be", "guest": "Ti", "share": 0.1, "nitrogen": 0}, "what": "one cell of amorphous Be₀.₉Ti₀.₁O₁.₁", "formula": "Be61Ti7O75", "method": "Quenched from the melt with the learned potential PET-MAD, which also gave the vibrations, and relaxed with its cell in r²SCAN (our DFT code). The gap with vibrations is from one snapshot, so its difference from the gap at rest is noisy. A gap is at Γ. It passes over one filled level for every 20 anions, and up to as many empty ones that are spread over fewer than ten atoms. The optical permittivity is from r²SCAN in VASP.", "check_against_measurements": {"summary": "This method failed its check, against internal photoemission from one group on 12 channels and photoemission from seven groups on silicon. Between channels, a change in the insulator's conduction edge over the channel's valence edge was 0.68 eV off (root mean square), where 0.5 was allowed and predicting no change gives 0.70. A change of insulator was 0.69 eV off for electrons, against 0.64, and 0.87 for holes, against 0.92. Without silica, both were about twice as far off as predicting no change. Against internal photoemission, the conduction edges of insulators other than silica lay 0.5 eV too low on silicon, on average, and 0.5 eV too high on germanium. Barriers for holes were 0.7 eV too high on average, and Al₂O₃'s and HfO₂'s on silicon 0.9 to 2.3 eV too high. Nine of the alloy channels weren't compared, SiGe among them. The channel's gap, which the barrier for electrons subtracts, is unchecked, as are the density, the permittivity and the bonds.", "properties": {}}, "caveats": ["By our own rule, a cell is partly crystallised if its cations' strongest Bragg peak is over half a perfect crystal's. Glassy ones have 0.15 to 0.4 of it, and some lie between.", "The hybrid's gaps of these glasses can miss those of real films by about 2 eV either way. Silica's is 9.9 eV against a measured 8.9 (Afanas'ev and Stesmans, 2000)."], "quench_ps": 15.6, "partly_crystallised": false, "density_g_cm3": 2.497, "optical_permittivity_zz": 2.976, "gap_ev": {"r2scan": 3.75, "hse06": 5.077, "dielectric_dependent_pbe0": 6.763, "dielectric_dependent_pbe0_with_vibrations": 6.593}, "cations": {"Be": {"anions_around": 3.443, "median_bond_angstrom": 1.579}, "Ti": {"anions_around": 5.143, "median_bond_angstrom": 1.917}}, "largest_force_left_ev_angstrom": 0.016, "structure_from_learned_potential": {"lattice_angstrom": [[11.172, 0.0, 0.0], [0.0, 11.172, 0.0], [0.0, 0.0, 11.172]], "sites_fractional": [["O", 0.9976, 0.5415, 0.1325], ["O", 0.0763, 0.9157, 0.005], ["O", 0.0583, 0.9626, 0.3647], ["Be", 0.1028, 0.1563, 0.1519], ["O", 0.6838, 0.5054, 0.4759], ["O", 0.2246, 0.8772, 0.7454], ["Be", 0.3964, 0.6654, 0.5582], ["Ti", 0.1312, 0.6351, 0.1753], ["O", 0.9637, 0.15, 0.1388], ["O", 0.3172, 0.3254, 0.6569], ["O", 0.2266, 0.4814, 0.8298], ["O", 0.8769, 0.5626, 0.3429], ["Be", 0.0148, 0.5627, 0.6382], ["Be", 0.6639, 0.218, 0.0428], ["Be", 0.0034, 0.5231, 0.9972], ["O", 0.1064, 0.2516, 0.2865], ["O", 0.3247, 0.3618, 0.2705], ["Be", 0.3409, 0.0389, 0.4633], ["O", 0.4658, 0.5069, 0.0644], ["Ti", 0.7118, 0.5809, 0.3243], ["Be", 0.8594, 0.0654, 0.1206], ["Be", 0.2788, 0.4716, 0.3428], ["Be", 0.9645, 0.5989, 0.4483], ["O", 0.4446, 0.8276, 0.229], ["Be", 0.1911, 0.6088, 0.923], ["Be", 0.5701, 0.0101, 0.5137], ["Be", 0.4553, 0.1561, 0.1715], ["O", 0.8911, 0.3586, 0.5292], ["Be", 0.9839, 0.6775, 0.8132], ["O", 0.2947, 0.0987, 0.7037], ["Be", 0.2418, 0.2437, 0.5639], ["Be", 0.7601, 0.7472, 0.7084], ["O", 0.0733, 0.5177, 0.5145], ["O", 0.6717, 0.5748, 0.9374], ["Ti", 0.7762, 0.4667, 0.6101], ["O", 0.0508, 0.6983, 0.6919], ["Be", 0.7209, 0.8536, 0.4103], ["O", 0.6808, 0.6127, 0.6941], ["Be", 0.047, 0.182, 0.7934], ["O", 0.484, 0.1994, 0.2982], ["Be", 0.8127, 0.7902, 0.904], ["O", 0.4753, 0.5392, 0.5623], ["O", 0.3086, 0.1742, 0.4601], ["Be", 0.192, 0.7382, 0.7108], ["Be", 0.007, 0.9601, 0.8924], ["O", 0.6467, 0.3239, 0.1348], ["O", 0.5883, 0.2134, 0.929], ["O", 0.6211, 0.8869, 0.4968], ["O", 0.2036, 0.5763, 0.3015], ["Be", 0.5897, 0.2148, 0.3831], ["O", 0.4557, 0.9393, 0.7919], ["O", 0.9186, 0.2298, 0.781], ["O", 0.8785, 0.3544, 0.2204], ["Be", 0.4579, 0.2513, 0.9564], ["O", 0.8473, 0.6846, 0.8153], ["Be", 0.9351, 0.0219, 0.3731], ["Be", 0.9146, 0.3696, 0.8036], ["O", 0.2907, 0.455, 0.4746], ["O", 0.5114, 0.1649, 0.7], ["Be", 0.7837, 0.8473, 0.1205], ["Be", 0.195, 0.014, 0.7448], ["Be", 0.9585, 0.2446, 0.2455], ["O", 0.4943, 0.748, 0.661], ["Be", 0.6066, 0.1537, 0.8075], ["Be", 0.3886, 0.2624, 0.3834], ["Be", 0.8314, 0.9526, 0.5548], ["Ti", 0.5099, 0.592, 0.9317], ["Be", 0.4214, 0.0339, 0.6869], ["O", 0.7269, 0.1035, 0.094], ["O", 0.2958, 0.9505, 0.3667], ["O", 0.1839, 0.041, 0.1729], ["Be", 0.892, 0.4933, 0.2147], ["O", 0.1063, 0.2648, 0.538], ["Be", 0.8284, 0.1422, 0.7258], ["O", 0.484, 0.7539, 0.9098], ["O", 0.491, 0.0352, 0.1216], ["O", 0.9329, 0.1652, 0.3833], ["Be", 0.103, 0.3052, 0.9699], ["Be", 0.494, 0.8327, 0.5423], ["O", 0.7986, 0.743, 0.0346], ["Be", 0.1931, 0.9596, 0.0626], ["Be", 0.3119, 0.5765, 0.7615], ["O", 0.0494, 0.6247, 0.917], ["O", 0.6748, 0.7428, 0.3275], ["O", 0.6199, 0.1331, 0.4929], ["O", 0.2654, 0.6929, 0.8357], ["O", 0.3742, 0.2749, 0.8589], ["O", 0.1425, 0.2776, 0.8343], ["O", 0.4383, 0.9833, 0.553], ["Be", 0.7506, 0.5722, 0.8146], ["Be", 0.273, 0.3456, 0.8041], ["O", 0.8276, 0.9424, 0.4133], ["Be", 0.6263, 0.0117, 0.1209], ["O", 0.4259, 0.2617, 0.09], ["O", 0.7506, 0.5485, 0.1664], ["Be", 0.5807, 0.8091, 0.2384], ["Be", 0.9452, 0.7436, 0.5813], ["O", 0.7222, 0.0819, 0.7895], ["O", 0.6571, 0.8841, 0.1544], ["Be", 0.7483, 0.3188, 0.2314], ["Be", 0.1798, 0.989, 0.302], ["Be", 0.7583, 0.9549, 0.8165], ["Ti", 0.798, 0.2223, 0.4954], ["Be", 0.541, 0.6086, 0.6724], ["O", 0.7132, 0.2669, 0.3536], ["O", 0.0187, 0.4374, 0.7073], ["Be", 0.5478, 0.4658, 0.4555], ["Be", 0.0363, 0.824, 0.3526], ["O", 0.2684, 0.6346, 0.625], ["O", 0.8862, 0.9318, 0.1486], ["Be", 0.3749, 0.8354, 0.3505], ["Be", 0.207, 0.5464, 0.5291], ["Be", 0.2091, 0.3074, 0.2068], ["Ti", 0.342, 0.8457, 0.8697], ["O", 0.8762, 0.9165, 0.8792], ["O", 0.5493, 0.4864, 0.308], ["O", 0.6965, 0.3036, 0.6114], ["Ti", 0.4944, 0.3934, 0.1743], ["O", 0.4545, 0.5481, 0.7872], ["Be", 0.0631, 0.2205, 0.4152], ["O", 0.8438, 0.0884, 0.5954], ["Be", 0.1003, 0.4184, 0.816], ["O", 0.0028, 0.4016, 0.9324], ["Be", 0.4161, 0.9198, 0.1269], ["O", 0.0015, 0.7381, 0.4511], ["O", 0.0685, 0.7893, 0.2146], ["O", 0.1657, 0.2681, 0.0815], ["O", 0.6847, 0.8369, 0.7998], ["O", 0.2299, 0.6164, 0.056], ["Be", 0.0306, 0.3802, 0.5692], ["O", 0.4922, 0.3277, 0.4873], ["O", 0.8869, 0.5968, 0.5805], ["Be", 0.7432, 0.6201, 0.0503], ["O", 0.8007, 0.4461, 0.7788], ["Be", 0.0084, 0.8768, 0.1204], ["Be", 0.3911, 0.4123, 0.5623], ["O", 0.316, 0.9071, 0.0233], ["O", 0.8415, 0.8299, 0.6208], ["Be", 0.5448, 0.8225, 0.781], ["Be", 0.5713, 0.2359, 0.5864], ["O", 0.4095, 0.7583, 0.4563], ["O", 0.0743, 0.0479, 0.8045], ["Be", 0.38, 0.2158, 0.7335]]}, "structure_after_r2scan": {"lattice_angstrom": [[11.221, -0.189, -0.168], [-0.189, 10.975, 0.141], [-0.168, 0.141, 11.267]], "sites_fractional": [["O", 0.9882, 0.5483, 0.1254], ["O", 0.0739, 0.9185, 0.0051], ["O", 0.059, 0.9687, 0.3619], ["Be", 0.1036, 0.1576, 0.1521], ["O", 0.6842, 0.508, 0.4782], ["O", 0.2277, 0.8779, 0.7461], ["Be", 0.3954, 0.6615, 0.5606], ["Ti", 0.1264, 0.6386, 0.1726], ["O", 0.9658, 0.1528, 0.1421], ["O", 0.3175, 0.3287, 0.6592], ["O", 0.2316, 0.4772, 0.8373], ["O", 0.8782, 0.5608, 0.3425], ["Be", 0.0185, 0.5617, 0.6379], ["Be", 0.662, 0.2202, 0.0437], ["Be", 0.0026, 0.5211, 0.9944], ["O", 0.1075, 0.2584, 0.2911], ["O", 0.328, 0.3661, 0.2726], ["Be", 0.3399, 0.0363, 0.4599], ["O", 0.468, 0.5109, 0.0647], ["Ti", 0.7126, 0.5802, 0.3254], ["Be", 0.8592, 0.0678, 0.121], ["Be", 0.2766, 0.4727, 0.3428], ["Be", 0.9661, 0.5978, 0.4484], ["O", 0.4437, 0.8232, 0.2299], ["Be", 0.1949, 0.6089, 0.927], ["Be", 0.5687, 0.0096, 0.514], ["Be", 0.4524, 0.1559, 0.1747], ["O", 0.8923, 0.3571, 0.5338], ["Be", 0.9872, 0.6772, 0.8096], ["O", 0.2887, 0.1024, 0.6866], ["Be", 0.2436, 0.2247, 0.5754], ["Be", 0.7607, 0.7484, 0.7081], ["O", 0.0741, 0.5165, 0.5169], ["O", 0.6758, 0.5706, 0.9353], ["Ti", 0.7757, 0.4647, 0.6137], ["O", 0.0539, 0.6985, 0.691], ["Be", 0.7179, 0.8538, 0.412], ["O", 0.6835, 0.6097, 0.6937], ["Be", 0.0451, 0.1792, 0.7897], ["O", 0.481, 0.2023, 0.3001], ["Be", 0.82, 0.7908, 0.9038], ["O", 0.4779, 0.5401, 0.5649], ["O", 0.3059, 0.1721, 0.4596], ["Be", 0.195, 0.7368, 0.7119], ["Be", 0.0069, 0.9616, 0.8895], ["O", 0.643, 0.324, 0.1347], ["O", 0.5848, 0.2134, 0.9299], ["O", 0.6183, 0.8873, 0.4937], ["O", 0.1914, 0.5687, 0.2977], ["Be", 0.594, 0.2078, 0.3758], ["O", 0.4564, 0.9441, 0.7886], ["O", 0.9181, 0.2261, 0.7817], ["O", 0.8784, 0.3547, 0.2173], ["Be", 0.4561, 0.2463, 0.9591], ["O", 0.8513, 0.6872, 0.8162], ["Be", 0.9361, 0.0244, 0.3737], ["Be", 0.9175, 0.3669, 0.8061], ["O", 0.2914, 0.462, 0.4735], ["O", 0.5081, 0.1697, 0.6976], ["Be", 0.7809, 0.8458, 0.1168], ["Be", 0.1919, 0.013, 0.7371], ["Be", 0.9618, 0.2483, 0.2458], ["O", 0.4953, 0.7481, 0.6617], ["Be", 0.6019, 0.1563, 0.8084], ["Be", 0.3897, 0.2642, 0.3874], ["Be", 0.831, 0.9524, 0.5544], ["Ti", 0.5152, 0.5924, 0.9307], ["Be", 0.4189, 0.037, 0.6802], ["O", 0.7277, 0.1064, 0.0961], ["O", 0.2966, 0.9473, 0.362], ["O", 0.1856, 0.0432, 0.1698], ["Be", 0.8886, 0.4969, 0.2138], ["O", 0.1076, 0.2588, 0.5451], ["Be", 0.8205, 0.1453, 0.7243], ["O", 0.4878, 0.7571, 0.9096], ["O", 0.4936, 0.0366, 0.1284], ["O", 0.9331, 0.1687, 0.3864], ["Be", 0.1028, 0.3023, 0.9722], ["Be", 0.4926, 0.8309, 0.5412], ["O", 0.8015, 0.7435, 0.0325], ["Be", 0.1942, 0.9614, 0.0609], ["Be", 0.3146, 0.5741, 0.7655], ["O", 0.0545, 0.6223, 0.9127], ["O", 0.6743, 0.7435, 0.3278], ["O", 0.6174, 0.1357, 0.4926], ["O", 0.2715, 0.6911, 0.8376], ["O", 0.3701, 0.2616, 0.8602], ["O", 0.1408, 0.2733, 0.8393], ["O", 0.4378, 0.9817, 0.552], ["Be", 0.7535, 0.5691, 0.8156], ["Be", 0.2717, 0.3397, 0.8086], ["O", 0.8261, 0.9457, 0.414], ["Be", 0.6264, 0.0105, 0.1197], ["O", 0.4223, 0.2613, 0.0897], ["O", 0.7461, 0.5493, 0.1686], ["Be", 0.5793, 0.8048, 0.2352], ["Be", 0.9438, 0.7425, 0.5778], ["O", 0.7143, 0.0854, 0.7893], ["O", 0.653, 0.8772, 0.1438], ["Be", 0.7485, 0.3181, 0.2276], ["Be", 0.1806, 0.9901, 0.2988], ["Be", 0.7539, 0.9578, 0.8174], ["Ti", 0.8003, 0.2219, 0.4936], ["Be", 0.5435, 0.6079, 0.6741], ["O", 0.7146, 0.268, 0.351], ["O", 0.0221, 0.4354, 0.7097], ["Be", 0.5465, 0.4691, 0.4576], ["Be", 0.0379, 0.8268, 0.3512], ["O", 0.2697, 0.6314, 0.6297], ["O", 0.8845, 0.9319, 0.1486], ["Be", 0.374, 0.8319, 0.3481], ["Be", 0.2076, 0.5449, 0.5316], ["Be", 0.2094, 0.3128, 0.2112], ["Ti", 0.3458, 0.848, 0.8712], ["O", 0.874, 0.9237, 0.878], ["O", 0.5504, 0.4873, 0.3091], ["O", 0.6995, 0.3015, 0.6126], ["Ti", 0.4934, 0.3934, 0.1763], ["O", 0.4567, 0.5463, 0.7888], ["Be", 0.0668, 0.2226, 0.4188], ["O", 0.839, 0.0874, 0.5984], ["Be", 0.1033, 0.4175, 0.8192], ["O", 0.0047, 0.3974, 0.9333], ["Be", 0.416, 0.9182, 0.1278], ["O", 0.0019, 0.7408, 0.451], ["O", 0.0704, 0.7945, 0.2162], ["O", 0.1667, 0.2741, 0.0862], ["O", 0.6842, 0.8364, 0.7926], ["O", 0.2286, 0.6207, 0.0604], ["Be", 0.0336, 0.3754, 0.5738], ["O", 0.4876, 0.3311, 0.4907], ["O", 0.8905, 0.5942, 0.5795], ["Be", 0.7449, 0.6174, 0.0495], ["O", 0.8055, 0.4446, 0.7818], ["Be", 0.0065, 0.8818, 0.1212], ["Be", 0.3892, 0.4133, 0.5627], ["O", 0.3159, 0.9096, 0.0222], ["O", 0.8418, 0.8261, 0.6166], ["Be", 0.544, 0.8248, 0.7776], ["Be", 0.5697, 0.2397, 0.5826], ["O", 0.4058, 0.7547, 0.4567], ["O", 0.0745, 0.0437, 0.7954], ["Be", 0.3819, 0.2204, 0.732]]}, "run_times": ["r²SCAN and HSE06 on the channel's crystal in our DFT code (8 atoms): 26 s on 16 vCPUs (Intel Xeon).", "melt, quench and vibrations of the glass with PET-MAD, 6 runs (143 atoms): 4,485 to 5,767 s each on 4 vCPUs (AMD EPYC).", "r²SCAN relaxation of the glass in our DFT code, 6 runs (143 atoms): 129 to 551 s each on 16 vCPUs (AMD EPYC, Intel Xeon).", "levels of the glass in our DFT code, once with HSE06 and twice with dielectric-dependent PBE0, 6 runs (143 atoms): 207 to 788 s each on 16 vCPUs (AMD EPYC, Intel Xeon).", "melt and quench of the insulator on the channel with PET-MAD, 10 runs (261 atoms): 713 to 2,781 s each on 16 vCPUs (AMD EPYC, Intel Xeon).", "r²SCAN relaxation of the stack in our DFT code, 10 runs (261 atoms): 76 to 174 s each on 16 vCPUs (AMD EPYC, Intel Xeon)."]}